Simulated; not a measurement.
{"material": "amorphous SiO₂/largely crystalline HfO₂ with an oxide layer of 50% Dy and 50% Sm", "family": "dipole layers between amorphous silica and largely crystalline hafnia", "design": {"dopant": "Dy", "codopant": "Sm", "share": 50}, "added_cations_1e14_per_cm2": {"Dy": 3.63, "Sm": 3.63}, "method": "Learned potentials made this structure. NEP89 quenched the two films, and PET-MAD relaxed them, and then, with every mass set to 25 u, melted the middle of the stack at 5000 K, held it at 3200 K for 4.5 ps, cooled it to 1400 K in 9 ps and then to 100 K, and relaxed it. r²SCAN in our DFT code at 500 eV (PAW, Γ point, dipole correction) then relaxed it for up to 12 steps, towards 0.12 eV/Å. Atoms tagged 0 stayed where the potentials put them, and those tagged 2 moved as one body. The undoped stacks' and crystalline oxides' values were calculated beforehand in our DFT code, with the same PAW files. A threshold shift is the vacuum step of a blank, which is the same stack with a layer of HfO₂, less this stack's. The learned potential is poor for open 4f shells, so it melted Y in place of Dy, and only the DFT relaxation tells the two apart. There Dy is trivalent, with its 4f electrons held in the core, so their levels are left out of the gap. The learned potential is poor for open 4f shells, so it melted Y in place of Sm, and only the DFT relaxation tells the two apart. There Sm is trivalent, with its 4f electrons held in the core, so their levels are left out of the gap.", "check_against_measurements": "This method missed its check: for six elements, differences between mean shifts were 0.32 V off, where 0.25 was allowed and predicting no change gives 0.44. That supports a large change's direction, and not its size. The other quantities are unchecked. Measured with Dy alone, in other stacks: about −0.25 V from a 1 nm cap, of which an unknown share reached the interface (Van Elshocht et al., Journal of Vacuum Science and Technology B 27, 209, 2009). No measured shift was compared for Sm.", "limits": "There is no silicon channel, gate metal or fixed charge, and the layer was put at the interface by hand. The potentials have no explicit long-range electrostatics. PET-MAD's energies favour large dipoles more than r²SCAN's do, so it probably exaggerates differences between layers. The slab's free faces can set its gap. The melt's height is fixed by an assumed volume for each oxide, which the added thickness mostly repeats.", "note": "This is one small glass. Its step scatters from glass to glass by 0.6 to 1.2 V, depending on the layer, so only the mean of many is a prediction. A state's shares are as our DFT code divides it among the atoms, and another division would give other shares.", "caution": "Some of these results are doubtful; see the notes after them.", "zero_of_the_shifts": "The blank only adds HfO₂ to HfO₂, which should shift nothing, yet its vacuum step lies 0.26 ± 0.05 V from that of the stack with no layer, for an unknown cause. So the zero of these shifts is unsure by about that much, and those from the blank were mostly more negative than the measured ones.", "threshold_shift_of_all_cells_V": {"mean": -0.524, "standard_error": 0.077, "cells": 128, "mean_from_the_stack_with_no_layer": -0.259}, "r2SCAN": {"vacuum_step_hafnia_less_silica_eV": -0.714, "slab_gap_eV": 4.262, "highest_filled_state_shares": {"O": 0.95, "Si": 0.04, "Hf": 0.0, "Sm": 0.01, "Dy": 0.0}, "lowest_empty_state_shares": {"O": 0.4, "Si": 0.0, "Hf": 0.56, "Sm": 0.03, "Dy": 0.01}, "threshold_shift_V": -0.811, "largest_force_left_eV_per_angstrom": 0.401, "dopants": {"Dy": {"effective_coordination_number": 5.7, "oxygen_bond_angstrom": 2.276, "share_of_its_oxygens_on_Si": 0.35, "share_of_its_oxygens_on_Hf": 0.7}, "Sm": {"effective_coordination_number": 5.46, "oxygen_bond_angstrom": 2.354, "share_of_its_oxygens_on_Si": 0.45, "share_of_its_oxygens_on_Hf": 0.59}}, "Si_O_Si_bridges": 42, "oxygens_on_one_Si": 12, "O_O_bonds": 0}, "structure_from_the_learned_potentials": {"cell_angstrom": [10.5, 10.5, 29.0], "elements": "O Si Si O O O Si O O O O Si O Si Si O Si Si O O O Si Si O O O O O O O O O Si O O O Si Si O O O Si O O O O Si O Si O Si O O O O Si O O Si Si O O Si Si O O Si O Si O O O Hf O O Hf O O Hf O O O Hf Hf Hf O O Hf O O Hf O O Hf O O O Hf O O O O O O Hf Hf O O O O O O O O O O O Hf Hf O O O O O O Hf Hf O O Hf O O Hf Hf Hf O O O O Hf O Hf Hf Hf O Sm Dy O Dy Sm O Sm O Sm O O O O O Dy O O O Dy", "tags": "11011110011110101111101110110111100101000000001100000110011111001001000012212211222112212211122211111112211121121222122111212212221122222111122111111111111111111111", "positions_angstrom": [[1.38, 2.363, 9.518], [1.629, 8.04, 9.349], [0.545, 3.571, 8.791], [0.418, 2.757, 12.012], [0.019, 4.436, 10.086], [0.256, 6.788, 14.973], [5.369, 3.701, 13.935], [4.433, 6.752, 5.204], [5.133, 9.379, 5.7], [8.682, 9.122, 10.295], [4.827, 5.48, 9.418], [10.18, 4.243, 11.68], [9.707, 4.348, 15.035], [8.955, 9.348, 6.84], [5.341, 9.799, 11.442], [5.259, 4.156, 5.26], [1.989, 9.298, 14.539], [9.305, 7.678, 10.683], [1.488, 9.04, 12.96], [5.211, 0.799, 10.704], [6.601, 6.136, 12.126], [8.358, 6.497, 8.094], [2.37, 9.714, 11.76], [6.109, 3.621, 12.473], [5.139, 5.234, 14.545], [4.256, 7.725, 7.641], [8.65, 6.57, 9.681], [0.451, 5.18, 12.757], [6.817, 6.023, 8.018], [6.395, 2.765, 14.839], [8.611, 4.258, 11.962], [6.396, 9.548, 12.607], [5.979, 0.154, 9.372], [9.848, 2.943, 7.817], [9.446, 10.3, 8.055], [3.916, 9.39, 12.13], [4.066, 5.213, 5.638], [0.811, 1.642, 10.855], [5.896, 3.523, 7.67], [5.955, 1.586, 5.745], [10.474, 4.151, 5.527], [6.244, 3.152, 6.124], [1.408, 8.662, 7.878], [2.59, 8.597, 5.637], [10.284, 9.016, 5.915], [8.441, 7.936, 7.414], [7.038, 4.671, 11.629], [10.0, 0.829, 10.449], [6.064, 0.06, 6.358], [7.864, 3.404, 5.938], [1.165, 8.214, 6.344], [2.559, 4.74, 5.19], [1.379, 4.453, 7.694], [7.488, 0.749, 9.432], [1.93, 0.818, 11.734], [1.242, 4.994, 6.142], [0.971, 6.608, 6.173], [2.559, 6.718, 9.286], [0.351, 5.289, 14.398], [8.92, 0.011, 9.557], [5.778, 9.126, 9.998], [6.934, 4.236, 10.043], [9.262, 3.897, 6.602], [3.867, 6.323, 8.431], [2.225, 9.26, 10.236], [5.434, 0.229, 7.858], [4.122, 8.143, 6.043], [0.34, 7.619, 10.166], [6.134, 4.733, 8.732], [9.126, 5.378, 7.244], [7.634, 10.082, 6.201], [3.843, 5.244, 7.237], [3.692, 2.383, 18.444], [5.654, 7.544, 21.993], [5.652, 10.267, 21.8], [9.686, 0.451, 16.225], [9.153, 7.543, 21.992], [7.405, 5.057, 23.754], [6.978, 9.106, 16.614], [3.546, 3.873, 19.805], [9.156, 10.267, 21.8], [0.403, 2.617, 23.804], [9.153, 3.764, 23.381], [9.136, 5.501, 19.565], [9.249, 2.18, 19.422], [3.902, 5.058, 23.754], [9.151, 2.293, 21.992], [1.822, 4.867, 19.519], [3.902, 7.866, 23.806], [7.403, 2.616, 23.81], [9.098, 9.349, 19.587], [3.885, 9.148, 19.33], [9.158, 2.531, 17.344], [9.155, 9.014, 23.383], [0.404, 7.866, 23.806], [0.404, 10.308, 23.757], [2.492, 0.734, 17.914], [0.173, 3.669, 16.685], [5.705, 9.961, 15.193], [7.937, 3.815, 19.269], [10.151, 5.406, 17.685], [7.096, 9.253, 18.835], [7.252, 6.108, 20.189], [0.402, 5.058, 23.754], [2.154, 3.764, 23.381], [4.136, 7.286, 18.532], [7.616, 0.64, 16.297], [3.88, 1.063, 20.166], [7.403, 10.306, 23.757], [9.056, 8.911, 16.589], [0.589, 1.877, 15.667], [9.155, 5.017, 21.797], [9.048, 0.089, 14.257], [2.154, 10.266, 21.8], [5.654, 5.018, 21.798], [5.654, 2.293, 21.994], [0.442, 1.052, 20.213], [5.654, 3.764, 23.381], [7.403, 6.429, 22.281], [2.422, 6.449, 17.913], [5.314, 0.689, 17.781], [0.106, 3.709, 19.633], [2.154, 2.292, 21.992], [4.112, 6.294, 20.221], [3.904, 2.617, 23.807], [3.903, 1.177, 22.282], [5.697, 4.726, 19.71], [7.404, 7.866, 23.808], [2.152, 5.018, 21.798], [2.154, 9.014, 23.382], [0.489, 6.245, 20.221], [5.17, 8.246, 17.078], [0.402, 6.428, 22.28], [5.654, 9.014, 23.383], [0.402, 1.178, 22.281], [2.153, 7.544, 21.99], [3.903, 10.308, 23.758], [4.418, 3.018, 16.679], [5.649, 2.854, 18.996], [2.075, 10.306, 19.638], [2.71, 0.276, 14.552], [7.402, 1.178, 22.283], [3.903, 6.429, 22.28], [5.709, 0.034, 19.619], [2.041, 3.721, 17.713], [1.964, 2.252, 13.973], [3.934, 10.08, 16.399], [9.403, 0.344, 18.342], [9.383, 8.368, 14.182], [3.595, 4.917, 16.258], [7.517, 1.025, 20.155], [6.66, 2.512, 17.066], [9.191, 7.48, 12.241], [5.801, 7.334, 13.704], [7.357, 7.821, 14.999], [0.693, 8.997, 19.071], [9.103, 7.5, 18.898], [1.678, 4.494, 15.049], [3.086, 8.291, 15.137], [0.239, 7.519, 17.335], [5.164, 5.567, 17.929], [0.695, 9.399, 15.526], [3.904, 3.029, 13.835], [6.986, 0.737, 14.058]]}, "structure_after_r2SCAN": {"cell_angstrom": [10.5, 10.5, 29.0], "elements": "O Si Si O O O Si O O O O Si O Si Si O Si Si O O O Si Si O O O O O O O O O Si O O O Si Si O O O Si O O O O Si O Si O Si O O O O Si O O Si Si O O Si Si O O Si O Si O O O Hf O O Hf O O Hf O O O Hf Hf Hf O O Hf O O Hf O O Hf O O O Hf O O O O O O Hf Hf O O O O O O O O O O O Hf Hf O O O O O O Hf Hf O O Hf O O Hf Hf Hf O O O O Hf O Hf Hf Hf O Sm Dy O Dy Sm O Sm O Sm O O O O O Dy O O O Dy", "tags": "11011110011110101111101110110111100101000000001100000110011111001001000012212211222112212211122211111112211121121222122111212212221122222111122111111111111111111111", "positions_angstrom": [[1.373, 2.316, 9.467], [1.658, 8.022, 9.325], [0.545, 3.571, 8.791], [0.472, 2.681, 11.957], [0.101, 4.446, 10.083], [0.504, 6.505, 15.004], [5.685, 3.509, 13.831], [4.433, 6.752, 5.204], [5.133, 9.379, 5.7], [8.66, 9.082, 10.277], [4.832, 5.484, 9.42], [10.271, 4.186, 11.665], [9.947, 4.019, 15.005], [8.955, 9.348, 6.84], [5.425, 9.751, 11.393], [5.259, 4.156, 5.26], [2.349, 8.999, 14.41], [9.325, 7.652, 10.66], [1.637, 8.872, 12.881], [5.236, 0.763, 10.691], [6.706, 6.09, 12.103], [8.358, 6.497, 8.094], [2.465, 9.618, 11.687], [6.261, 3.521, 12.333], [5.579, 5.001, 14.524], [4.256, 7.725, 7.641], [8.7, 6.534, 9.661], [0.565, 5.08, 12.743], [6.817, 6.023, 8.018], [6.688, 2.465, 14.62], [8.707, 4.211, 11.912], [6.515, 9.502, 12.51], [6.007, 0.159, 9.355], [9.848, 2.943, 7.817], [9.446, 10.3, 8.055], [4.01, 9.321, 12.053], [4.066, 5.213, 5.638], [0.846, 1.57, 10.806], [5.896, 3.523, 7.67], [5.955, 1.586, 5.745], [10.474, 4.151, 5.527], [6.244, 3.152, 6.124], [1.408, 8.662, 7.878], [2.59, 8.597, 5.637], [10.284, 9.016, 5.915], [8.441, 7.936, 7.414], [7.145, 4.66, 11.569], [10.026, 0.745, 10.463], [6.064, 0.06, 6.358], [7.864, 3.404, 5.938], [1.165, 8.214, 6.344], [2.559, 4.74, 5.19], [1.379, 4.453, 7.694], [7.515, 0.756, 9.431], [1.98, 0.72, 11.677], [1.242, 4.994, 6.142], [0.971, 6.608, 6.173], [2.532, 6.667, 9.252], [0.542, 5.027, 14.388], [8.924, -0.024, 9.56], [5.849, 9.114, 9.931], [7.009, 4.239, 9.98], [9.262, 3.897, 6.602], [3.867, 6.323, 8.431], [2.354, 9.214, 10.153], [5.434, 0.229, 7.858], [4.122, 8.143, 6.043], [0.354, 7.688, 10.134], [6.134, 4.733, 8.732], [9.126, 5.378, 7.244], [7.634, 10.082, 6.201], [3.843, 5.244, 7.237], [4.004, 2.007, 18.302], [6.057, 7.162, 21.862], [6.056, 9.885, 21.668], [10.06, 0.164, 16.161], [9.556, 7.161, 21.86], [7.808, 4.675, 23.623], [7.311, 8.862, 16.57], [3.982, 3.464, 19.698], [9.559, 9.885, 21.669], [0.806, 2.234, 23.673], [9.557, 3.382, 23.25], [9.519, 5.18, 19.416], [9.695, 1.852, 19.31], [4.306, 4.676, 23.623], [9.555, 1.911, 21.86], [2.299, 4.566, 19.398], [4.306, 7.484, 23.675], [7.806, 2.234, 23.678], [9.435, 9.022, 19.499], [3.846, 8.65, 18.735], [9.561, 2.188, 17.238], [9.558, 8.631, 23.252], [0.807, 7.484, 23.675], [0.808, 9.926, 23.626], [2.77, 0.439, 17.807], [0.541, 3.369, 16.628], [5.999, 9.64, 15.132], [8.26, 3.487, 19.055], [10.468, 5.118, 17.539], [7.439, 9.031, 18.768], [7.621, 5.728, 20.073], [0.806, 4.676, 23.623], [2.557, 3.381, 23.25], [4.579, 6.848, 18.376], [7.984, 0.363, 16.192], [4.254, 0.577, 20.008], [7.806, 9.924, 23.625], [9.421, 8.648, 16.541], [0.954, 1.581, 15.617], [9.558, 4.635, 21.666], [9.462, -0.177, 14.192], [2.558, 9.884, 21.668], [6.057, 4.636, 21.667], [6.057, 1.911, 21.863], [0.843, 0.743, 20.083], [6.057, 3.382, 23.25], [7.806, 6.047, 22.15], [2.858, 6.028, 17.755], [5.67, 0.232, 17.596], [0.498, 3.41, 19.421], [2.557, 1.91, 21.86], [4.409, 5.929, 20.091], [4.307, 2.235, 23.676], [4.306, 0.795, 22.151], [6.156, 4.268, 19.602], [7.807, 7.483, 23.677], [2.556, 4.635, 21.667], [2.557, 8.631, 23.251], [0.894, 5.896, 20.066], [5.581, 7.768, 16.859], [0.806, 6.046, 22.149], [6.058, 8.632, 23.252], [0.805, 0.796, 22.15], [2.556, 7.162, 21.859], [4.307, 9.925, 23.626], [4.818, 2.644, 16.607], [6.045, 2.265, 18.977], [2.406, 9.92, 19.491], [3.057, -0.024, 14.473], [7.806, 0.796, 22.152], [4.306, 6.047, 22.149], [6.22, 0.055, 19.488], [2.423, 3.368, 17.621], [2.219, 1.989, 13.848], [4.205, 9.626, 16.408], [9.783, 0.032, 18.256], [9.728, 8.113, 14.153], [3.922, 4.572, 16.068], [8.03, 0.762, 20.07], [7.104, 2.338, 16.917], [9.29, 7.394, 12.2], [5.857, 7.329, 13.81], [7.714, 7.686, 14.911], [0.948, 8.667, 19.011], [9.408, 7.164, 18.8], [1.895, 4.224, 14.962], [3.512, 7.923, 14.766], [0.572, 7.225, 17.271], [5.635, 5.068, 17.86], [1.151, 9.055, 15.523], [4.153, 2.982, 13.851], [7.347, 0.42, 14.006]]}, "notes_on_the_results": {"known_limit": "Where our DFT code holds a lanthanide's 4f shell in the core, it uses pslibrary's PAW files with an added f projector. That projector was set by agreement with VASP, so a repeat in VASP isn't wholly independent. "}, "run_times": ["melt and quench of 2 cells with the learned potential PET-MAD, 64 runs (164 atoms): 3,714 to 6,602 s each on 4 vCPUs (AMD EPYC).", "r²SCAN relaxation in our DFT code, 128 runs (164 atoms): 125 to 1,239 s each on 16 vCPUs (AMD EPYC, Intel Xeon).", "HSE06 single point in our DFT code, 4 runs (164 atoms): 522 to 854 s each on 16 vCPUs (AMD EPYC, Intel Xeon)."]}